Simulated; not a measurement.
{"formula": "SrHfO3", "space_group": "P4mm", "property": "effective masses", "method": {"name": "r²SCAN without spin–orbit coupling or phonons, as the bare bands' conductivity masses, averaged over each edge's carriers at 300 K", "program": "The DFT code and BoltzTraP2 26.3.1", "known_error": "In our tests against HSE06 with spin–orbit coupling, r²SCAN's mean masses were 8% off for the electrons of 12 semiconductors and 13% off for the holes of nine, which were mostly too light."}, "notes": ["A carrier's mass is the harmonic mean over directions.", "The distance to the next band is the least at one k-point, among the states within 0.1 eV of the edge.", "The remaining notes are on the crystal's structure and ground state.", "The gap in r²SCAN is typically 20 to 30% too narrow, by our tests."], "caution": "The crystal's structure or ground state is in some doubt; see the notes after the results.", "structure": {"cell": {"a": 4.118, "c": 4.12}, "sites": [["Sr", "1a", 0, 0, 0], ["Hf", "1b", 0.5, 0.5, 0.4885], ["O", "1b", 0.5, 0.5, 0.9847], ["O", "2c", 0.5, 0, 0.4786]], "relaxed_in": "r²SCAN", "starting_structure": "a calculated one from the Materials Project"}, "values": {"electron_mass_mₑ": 0.59, "electron_masses_by_direction_mₑ": {"in the ab plane": 0.54, "along c": 0.72}, "electron_density_of_states_mass_mₑ": 1.0, "effective_density_of_conduction_states_at_300_K_per_cm3": 2.6e+19, "conduction_bottom_at": "Γ", "distance_to_the_next_conduction_band_eV": 0.02, "hole_mass_mₑ": 2.0, "hole_masses_by_direction_mₑ": {"in the ab plane": 2.1, "along c": 1.9}, "hole_density_of_states_mass_mₑ": 5.7, "effective_density_of_valence_states_at_300_K_per_cm3": 3.4e+20, "valence_top_at": "A", "distance_to_the_next_valence_band_eV": 0.0}, "ground_state": {"method": "r²SCAN", "program": "dft", "energy_above_hull_meV_per_atom": 39, "magnetic_order": "none"}, "notes_on_the_results": {"notes": ["Two bands meet at the valence top, to within 5 meV.", "The remaining notes are on the crystal's structure and ground state.", "The crystal lies 39 meV per atom above another structure of this formula, one from the Materials Project in space group Pnma."]}, "run_times": {"this_property": ["r²SCAN single point with band energies, 6 runs (5 atoms, 128 k-points): from 9 s (bands at 151 k-points) to 22 s (bands at 290 k-points) on 4 vCPUs (AMD EPYC), summing to 81 s.", "BoltzTraP2, band interpolation and Boltzmann transport (5 atoms, 6 bands, 727 irreducible k-points): 51 s on 4 vCPUs (Intel Xeon).", "Together these used 8.8 vCPU-minutes."]}}